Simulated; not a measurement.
{"formula": "Y3Ga2Sn2", "space_group": "Immm", "property": "electric field gradients and quadrupole couplings", "method": {"name": "r²SCAN", "program": "dft", "known_error": "In our tests on 74 crystals, 83 quadrupole couplings of various elements lay typically 10% from the measured ones, and within 25% four times in five, though small ones can be far off."}, "notes": ["The gradients are for atoms at rest. Vzz is the tensor's principal value of largest size. A coupling is the size of eQVzz/h, for the isotope's tabulated quadrupole moment Q (Stone, IAEA, INDC(NDS)-0833, 2021). A site's number counts its element's sites in the structure's order.", "Spin–orbit coupling is left out, which can move the gradients at and beside Sn. In our tests it moved some heavy elements' by next to nothing, and Bi's in Bi₂Se₃ by over half."], "caution": "Some of these results are doubtful; see the notes after them.", "values": {"sites": {"Y1": {"Vzz_1e21_V_per_m2": -2.13, "asymmetry": 0.7}, "Y2": {"Vzz_1e21_V_per_m2": 0.78, "asymmetry": 0.77}, "Ga": {"Vzz_1e21_V_per_m2": 3.71, "asymmetry": 0.42, "Vzz_axis": "along a", "isotope": "69Ga", "quadrupole_coupling_size_MHz": 15.3, "highest_NQR_line_MHz": 7.88}, "Sn": {"Vzz_1e21_V_per_m2": -9.97, "asymmetry": 0.29}}}, "structure": {"cell": {"a": 4.223, "b": 4.383, "c": 18.776}, "sites": [["Y", "2a", 0, 0, 0], ["Y", "4j", 0.5, 0, 0.1827], ["Ga", "4i", 0, 0, 0.4366], ["Sn", "4j", 0.5, 0, 0.35]], "relaxed_in": "r²SCAN", "starting_structure": "a calculated one from the Alexandria database"}, "ground_state": {"method": "r²SCAN", "program": "dft", "energy_above_hull_meV_per_atom": 55, "magnetic_order": "none"}, "notes_on_the_results": {"notes": ["By Löwdin's projections, Ga's p orbital along the axis of Vzz holds 0.75 electrons, and the two across it 0.87 each on average. These counts move charge from anions to cations, so they compare only between sites with like neighbours, and to about 0.03 electron. In our tests an imbalance of under 0.2 electron followed the gradient poorly.", "At Y1, Y2 and Sn, a coarser mesh of k-points may change the gradient by up to a quarter, or by 0.04 × 10²¹ V/m² where it is small."]}, "run_times": {"this_property": ["r²SCAN single point with electric field gradients, 2 runs (7 atoms): 10 s (1,125 k-points) and 16 s (2,352 k-points) on 16 vCPUs (AMD EPYC).", "r²SCAN single point (7 atoms, 512 k-points): 23 s on 4 vCPUs (AMD EPYC).", "Together these used 8.5 vCPU-minutes."]}}